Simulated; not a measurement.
{"formula": "PdPt5Zn6", "space_group": "P2/m", "property": "Bader charges", "method": {"name": "r²SCAN, with Bader's analysis of the density", "program": "our DFT code", "known_error": "In our tests on over 100 crystals, our DFT code's and VASP's mean charges of an element differed by 0.01 e in the median, and by about 0.3 e at most, in perchlorates, where our DFT code's match a calculation with all the electrons."}, "notes": ["Sites are numbered by element in the order of the structure's list, and are given only where an element's atoms differ by 0.05 e or more.", "A Bader charge is not an oxidation state: in a salt it's usually smaller, and in an alloy it also counts how the atoms share the space.", "Our own script averages the atoms' charges, and gives any maximum of the density on a bond between two like atoms of a non-metal or metalloid to those atoms.", "Electrons between the atoms, as in an electride, count as an atom's unless the density has a maximum there.", "The values leave out spin–orbit coupling."], "values": {"mean_charges_e": {"Pd": -0.34, "Pt": -0.7, "Zn": 0.64}, "charges_of_unlike_sites_e": {"Pt1": -0.73, "Pt2": -0.72, "Pt3": -0.67}, "mean_basin_volumes_Å3": {"Pd": 16.0, "Pt": 18.4, "Zn": 10.2}}, "structure": {"cell": {"a": 4.476, "b": 5.727, "c": 6.683, "beta": 98.79}, "sites": [["Pd", "1a", 0, 0, 0], ["Pt", "1b", 0, 0.5, 0], ["Pt", "2m", 0.3365, 0, 0.6693], ["Pt", "2n", 0.3346, 0.5, 0.6683], ["Zn", "2j", 0.5, 0.2499, 0], ["Zn", "4o", 0.165, 0.2499, 0.3341]], "relaxed_in": "r²SCAN", "starting_structure": "a calculated one from the Alexandria database"}, "ground_state": {"method": "r²SCAN", "program": "our DFT code", "energy_above_hull_meV_per_atom": 0, "magnetic_order": "none"}, "run_times": {"this_property": ["Our DFT code, r²SCAN single point with Bader charges (12 atoms, 528 k-points): 23 s on 16 vCPUs (AMD EPYC)."]}}